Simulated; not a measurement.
{"formula": "Hg(IO3)2", "space_group": "P2_1", "property": "relaxed structure and formation energy", "method": {"name": "r²SCAN+rVV10", "program": "our DFT code", "known_error": "On crystals of molecules or chains in our tests, it missed measured formation enthalpies by 0.07 eV per atom and volumes by 3% on average. Its competing phases and elements may have used one too. Put on one zero, their energies agreed within 0.13 meV per atom in nine of ten, but about one magnetic run in fifty ended in another state."}, "notes": ["A learned potential took the relaxation's first steps, and DFT finished it. No distortion of lower symmetry was looked for, except any that an order of spins or orbitals brings, so the crystal may be unstable against one.", "The values with spin–orbit coupling rest on a further run, with no atom moved. All the others leave it out. In our tests on six compounds, our DFT code and VASP differed by 0.01 eV per atom on average in the coupling's effect on the formation energy.", "The hull is built from a list of measured and predicted phases of these elements, in the same method. Most of those were relaxed by a learned potential and then loosely by DFT, which in a few left the potential's cell as it was.", "A label such as I1 counts that element's sites, in the structure's order.", "The formation energy is relative to solid Hg, solid I₂ and O₂ molecules.", "Our list of phases has no other structure of this formula, so none was compared.", "The gap in r²SCAN+rVV10 is typically 20 to 30% too narrow, by our tests."], "structure": {"cell": {"a": 5.707, "b": 5.616, "c": 8.915, "beta": 102.88}, "sites": [["Hg", "2a", 0.0792, 0, 0.1724], ["I", "2a", 0.2741, 0.4816, 0.5724], ["I", "2a", 0.4355, 0.5209, 0.1526], ["O", "2a", 0.0355, 0.6902, 0.5812], ["O", "2a", 0.1688, 0.3369, 0.0686], ["O", "2a", 0.2294, 0.3216, 0.7449], ["O", "2a", 0.3109, 0.6704, 0.3022], ["O", "2a", 0.3375, 0.7552, 0.0113], ["O", "2a", 0.4714, 0.1718, 0.3402]], "relaxed_in": "r²SCAN+rVV10", "before_relaxation": {"source": "a measured one from the Crystallography Open Database", "space_group": "P2_1", "cell": {"a": 5.777, "b": 5.602, "c": 8.972, "beta": 102.89}, "sites": [["Hg", "2a", 0.07, 0, 0.173], ["I", "2a", 0.2728, 0.4893, 0.573], ["I", "2a", 0.4235, 0.5233, 0.1491], ["O", "2a", 0.04, 0.6941, 0.59], ["O", "2a", 0.177, 0.3291, 0.065], ["O", "2a", 0.244, 0.3191, 0.742], ["O", "2a", 0.298, 0.6731, 0.2953], ["O", "2a", 0.335, 0.7501, 0.006], ["O", "2a", 0.471, 0.1761, 0.3426]]}}, "values": {"formation_energy_eV_per_atom": -0.4, "energy_above_hull_meV_per_atom": 0, "cohesive_energy_eV_per_atom": 2.7, "band_gap_eV": 3.24, "gap_is_direct": true, "least_direct_gap_eV": 3.24, "density_g_per_cm3": 6.56, "volume_Å3_per_atom": 15.47, "magnetic_order": "none", "formation_energy_with_spin_orbit_eV_per_atom": -0.381, "band_gap_with_spin_orbit_eV": 3.16, "least_direct_gap_with_spin_orbit_eV": 3.17, "dimensions_of_bonding": 1, "is_polar": true, "nearest_neighbours_Å": {"I–O": 1.81, "Hg–O": 2.22}, "neighbours": {"Hg": "7 O at 2.22 to 2.66 Å [1 more O at 2.94 Å]", "I1 and I2": "3 O at 1.81 to 1.85 Å [IO₃ trigonal pyramid]", "O1, O4, O5 and O6": "1 I at 1.81 to 1.85 Å and 1 Hg at 2.41 to 2.66 Å (I–O–Hg 96 to 122°)", "O2": "1 I at 1.85 Å and 2 Hg at 2.22 and 2.47 Å", "O3": "1 I at 1.85 Å and 1 Hg at 2.29 Å (I–O–Hg 108°)"}, "lowest_mixture_of_other_formulas": [{"formula": "I2O5", "space_group": "P2_1/c", "share_of_atoms": 0.778, "formation_energy_eV_per_atom": -0.289, "structure_is_from": "the Materials Project"}, {"formula": "HgO", "space_group": "Pnma", "share_of_atoms": 0.222, "formation_energy_eV_per_atom": -0.448, "structure_is_from": "the Materials Project"}], "energy_above_that_mixture_meV_per_atom": -76}, "measured": ["Measured at an unlisted temperature: a = 5.777 Å, b = 5.602 Å, c = 8.972 Å and β = 102.89° (Bentria et al., Solid State Sciences 5, 359, 2003; COD 1533742). The relaxed volume is 1.6% smaller. In the measured cell, the relaxed fractional coordinates put every atom within 0.10 Å of its measured place.", "Measured: volume 15.78 Å³/atom (diffraction).", "Measured: volume 15.72 Å³/atom (diffraction)."], "notes_on_the_results": {"notes": ["Through its 7 O, Hg shares edges with 2 I, and corners with 2 Hg and 3 I. Through its 3 O, I1 shares an edge with 1 Hg, and a corner with 1 Hg. Through its 3 O, I2 shares an edge with 1 Hg, and corners with 2 Hg.", "The strongest bonds, judged by their lengths, form chains, and the shortest contact between those is I–O at 2.56 Å.", "No moments survive from a start with parallel spins.", "The band gap is direct, at the zone-boundary point k = (0.5, 0, −0.5). Here k is in the reciprocal axes of the conventional cell."]}, "run_times": {"relaxation_and_ground_state": ["Our DFT code, r²SCAN+rVV10 single point (18 atoms, 36 k-points, spin-polarised): 13 s on 16 vCPUs (AMD EPYC).", "Our DFT code, r²SCAN+rVV10 single point (18 atoms, 24 k-points): 14 s on 4 vCPUs (AMD EPYC).", "Our DFT code, r²SCAN+rVV10 relaxation, 2 runs (18 atoms): 18 s (36 k-points, 11 steps) and 18 s (160 k-points, 2 steps) on 16 vCPUs (AMD EPYC).", "Our DFT code, r²SCAN+rVV10 single point with band energies, 2 runs (18 atoms, 36 k-points): 9 s (bands at 17 k-points) and 19 s (bands at 96 k-points) on 16 vCPUs (AMD EPYC).", "Our DFT code, r²SCAN+rVV10+SOC single point with band energies (18 atoms, 24 k-points, bands at 12 k-points): 24 s on 16 vCPUs (AMD EPYC).", "Together these used 28 vCPU-minutes."]}}